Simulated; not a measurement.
{"formula": "Rb2InP", "space_group": "Amm2", "property": "refractive index and optical absorption", "method": {"name": "r²SCAN+rVV10 by independent particles, moved to HSE06's gap, without excitons, local fields, phonons or spin–orbit coupling", "program": "dft", "known_error": "In our tests on 54 crystals with direct gaps over 1.2 eV, it missed the refractive index measured below the gap by 3% on average, while Abbe numbers were about a quarter too high, and absorption near the edge was often only half the measured."}, "notes": ["Coordinates of k are in the reciprocal axes of the conventional cell."], "caution": "Some of these results are doubtful; see the notes after them.", "structure": {"cell": {"a": 4.156, "b": 5.397, "c": 13.203}, "sites": [["Rb", "2a", 0, 0, 0], ["Rb", "2b", 0.5, 0, 0.3065], ["In", "2a", 0, 0, 0.6934], ["P", "2b", 0.5, 0, 0.5745]], "relaxed_in": "r²SCAN+rVV10", "starting_structure": "a calculated one from the Alexandria database"}, "values": {"refractive_index_at_long_wavelengths": 2.86, "electronic_permittivity": 8.27, "refractive_index_at_589_nm": 2.62, "refractive_index_at_589_nm_by_polarisation": {"along a": 3.06, "along b": 2.21, "along c": 2.59}, "birefringence_at_long_wavelengths": 0.592, "birefringence_at_589_nm": 0.853, "abbe_number": null, "onset_of_direct_absorption_at_1_per_μm_eV": 0.74, "onset_above_band_gap_eV": 0.04, "onset_of_direct_absorption_at_10_per_μm_eV": 1.14, "direct_absorption_at_589_nm_per_μm": 13, "efficiency_of_an_ideal_solar_cell_0.5_μm_thick_by_direct_absorption_percent": 22.2}, "ground_state": {"method": "r²SCAN+rVV10", "program": "dft", "energy_above_hull_meV_per_atom": 64, "magnetic_order": "none"}, "notes_on_the_results": {"notes": ["Every transition is moved up by 0.26 eV, which makes the least direct gap 0.74 eV, as in HSE06. The band gap in HSE06 is 0.69 eV, and without phonons nothing is absorbed between the two.", "The transition across r²SCAN+rVV10's least direct gap, at a point near k = (0.02, 0.57, 0), is weak: its Kane energy 2|p|²/m is 0.68 eV, as a mean over polarisations (0.00 along a, 0.52 along b and 1.5 along c). The first transition at that point whose mean Kane energy is 1 eV or more lies 2.86 eV higher.", "Some polarisation reaches 1 per μm at 0.74 eV, and at 1.01 eV all of them do, a spread of 0.27 eV. By axis, it is first reached at 1.01 eV along a, 0.74 eV along b and 0.74 eV along c.", "Up to 8 eV, the mean ε₂, smoothed by 0.1 eV, has 5 peaks, of which the lowest in energy and the most prominent are 4.0 at 1.1 eV, 4.9 at 1.7 eV, 7.8 at 3.2 eV and 6.4 at 4.7 eV.", "Light of 589 nm lies above the direct gap, so the index there is the real part of a complex one, which we haven't tested and which can change fast with the wavelength. The mean index rises by 0.2638 from 656 to 486 nm, for an Abbe number of 6.2, which doesn't count, since the crystal absorbs at or near those wavelengths.", "The mean indices, the absorption, its onsets and the efficiency are from n and k averaged over the three principal polarisations, whose permittivities are the eigenvalues of the complex tensor. The electronic permittivity is the mean of those eigenvalues in the static limit, and so needn't be the mean index squared. At 589 nm the three polarisations have indices of 2.21, 2.59 and 3.06, and coefficients 4πk/λ of 5.6, 11 and 24 per μm. Where the polarisations differ much, a real film or powder can be far from their mean, depending on its grains' size and orientation.", "Sunlight (AM1.5G) offers 60.9 mA/cm² above the band gap of 0.69 eV, of which a film 500 nm thick on a mirror, with no reflection at its front, absorbs 58.0. With only the radiative loss of a perfect absorber with that gap, a film's efficiency would be 22.2%.", "The onsets share the error of HSE06's gap. In our tests on 27 semiconductors to which it gave under 1 eV, HSE06 missed the measured gap by 0.2 eV on average.", "The remaining notes are on the crystal's structure and ground state.", "In r²SCAN+rVV10, a gap as narrow as this crystal's is often half the real one, or less."]}, "run_times": {"this_property": ["HSE06 single point with band energies (4 atoms, 96 k-points, bands at 4 k-points): 6 s on 16 vCPUs (AMD EPYC).", "r²SCAN+rVV10 single point with independent-particle optics (4 atoms, 224 k-points, 112-point k-mesh for the optics, 44 bands, k·p interpolation between the k-points): 32 s on 4 vCPUs (Intel Xeon).", "r²SCAN+rVV10 single point with independent-particle optics (4 atoms, 224 k-points, 1 k-point for the optics, 7 empty bands): 25 s on 4 vCPUs (Intel Xeon).", "Together these used 5.4 vCPU-minutes."]}}